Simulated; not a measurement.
{"formula": "TiV3", "space_group": "P4/nmm", "property": "relaxed structure and formation energy", "method": {"name": "r²SCAN", "program": "dft", "known_error": "On magnetic metals in our tests, it missed measured formation enthalpies by 0.08 eV per atom and volumes by 2% on average. Its competing phases and elements may have used any of our builds. Put on one zero, their energies agreed within 0.13 meV per atom in nine of ten, but about one magnetic run in fifty ended in another state."}, "notes": ["A learned potential took the relaxation's first steps, and DFT finished it. No distortion of lower symmetry was looked for, except any that an order of spins or orbitals brings, so the crystal may be unstable against one.", "The hull is built from a list of measured and predicted phases of these elements, in the same method. Most of those were relaxed by a learned potential and then loosely by DFT, which in a few left the potential's cell as it was.", "In our tests the cohesive energies of 22 transition metals missed by 0.4 eV per atom on average, and a compound carries its elements' errors in proportion.", "The states at the Fermi level are averaged over about 0.1 eV.", "A label such as V1 counts that element's sites, in the structure's order.", "The formation energy is relative to ω-Ti (lower in r²SCAN than its usual form) and bcc V.", "Our list of phases has no other structure of this formula, so none was compared.", "r²SCAN can give a metal moments that are too large, or that the real one lacks, and can choose the wrong order.", "r²SCAN's large moments on V made several metals' volumes over 5% too large in our tests."], "caution": "Some of these results are doubtful; see the notes after them.", "structure": {"origin_choice": 2, "cell": {"a": 3.057, "c": 12.605}, "sites": [["Ti", "2c", 0.25, 0.25, 0.0716], ["V", "2c", 0.25, 0.25, 0.3259], ["V", "2c", 0.25, 0.25, 0.5587], ["V", "2c", 0.25, 0.25, 0.7899]], "relaxed_in": "r²SCAN", "before_relaxation": {"source": "a calculated one from the Alexandria database", "space_group": "P4/nmm", "origin_choice": 2, "cell": {"a": 3.027, "c": 12.582}, "sites": [["Ti", "2c", 0.25, 0.25, 0.0776], ["V", "2c", 0.25, 0.25, 0.3218], ["V", "2c", 0.25, 0.25, 0.5595], ["V", "2c", 0.25, 0.25, 0.7902]]}}, "values": {"formation_energy_eV_per_atom": 0.011, "energy_above_hull_meV_per_atom": 23, "cohesive_energy_eV_per_atom": 4.66, "band_gap_eV": 0.0, "states_at_fermi_level_per_eV_per_atom": 1.14, "unenhanced_sommerfeld_coefficient_mJ_per_K2_per_mol_of_atoms": 2.7, "density_g_per_cm3": 5.66, "volume_Å3_per_atom": 14.73, "magnetic_order": "antiferromagnetic", "kind_of_order_is_decided_in_this_method": true, "net_moment_μB_per_formula_unit": 0.0, "dimensions_of_bonding": 3, "is_polar": false, "nearest_neighbours_Å": {"V–V": 2.61, "Ti–V": 2.78}, "neighbours": {"Ti": "5 V (4 at 2.78 and 1 at 3.21 Å) and 8 Ti (4 at 2.82 and 4 at 3.06 Å)", "V1": "13 V (8 at 2.61, 1 at 2.93 and 4 at 3.06 Å) and 1 Ti at 3.21 Å", "V2": "14 V at 2.61 to 3.06 Å", "V3": "9 V (4 at 2.61, 1 at 2.91 and 4 at 3.06 Å) and 4 Ti at 2.78 Å"}, "lowest_mixture_of_other_formulas": [{"formula": "TiV2", "space_group": "I4/mmm", "share_of_atoms": 0.75, "formation_energy_eV_per_atom": -0.016, "structure_is_from": "Alexandria"}, {"formula": "V", "share_of_atoms": 0.25}], "energy_above_that_mixture_meV_per_atom": 23}, "measured": ["Measured on V0.75Ti0.25 (alloy, bcc, Im-3m): Sommerfeld coefficient 10.6 mJ/(K²·mol of atoms) (normal state)."], "notes_on_the_results": {"notes": ["In its magnetic order, a distortion strains the crystal by up to 0.4%, which is averaged out in the structure that is given."]}, "run_times": {"relaxation_and_ground_state": ["The learned potential PET-OMat, first guess at the structure, which DFT may not use (8 atoms): 7 s on 4 vCPUs (Intel Xeon).", "r²SCAN single point, 2 runs (8 atoms): 10 s (98 k-points, spin-polarised) and 16 s (768 k-points) on 4 vCPUs (AMD EPYC).", "r²SCAN relaxation (8 atoms, 324 k-points, 6 steps): 18 s on 4 vCPUs (AMD EPYC).", "r²SCAN single point, 22 runs: from 8 s (8 atoms, 400 k-points, light settings) to 56 s (16 atoms, 196 k-points, spin-polarised, light settings) on 4 vCPUs (AMD EPYC), summing to 7.6 min.", "r²SCAN single point, 10 runs (16 atoms, spin-polarised): from 19 s (196 k-points, light settings) to 25 s (400 k-points) on 16 vCPUs (AMD EPYC), summing to 3.7 min.", "r²SCAN relaxation, 4 runs (spin-polarised): from 23 s (8 atoms, 288 k-points, 10 steps) to 36 s (16 atoms, 243 k-points, 8 steps) on 16 vCPUs (AMD EPYC), summing to 2.0 min.", "r²SCAN single point with band energies (16 atoms, 400 k-points, bands at 171 k-points, spin-polarised): 38 s on 16 vCPUs (AMD EPYC).", "Together these used 2.3 vCPU-hours."]}}